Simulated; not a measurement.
{"step": "N(CH3)2* + N2H4* → HN(CH3)2* + NH2NH*", "face": "HfN(100)", "about": "Part of a network of reactions for the thermal atomic layer deposition of HfN on itself. The slab was cut from the crystal at rev-vdW-DF2's lattice (a = 4.529 Å), and is 6.9 Å thick, with its lowest 50% of atoms held and Hf and N outermost. In rev-vdW-DF2 it had the lowest surface energy of 6 endings with the film's own formula, of 6 low-index faces that aren't polar, each in its smallest cell. In rev-vdW-DF2's tests of this slab with Cl, CO and an adatom, a finer k-mesh than the energies' moved an energy of adsorption by up to 0.02 eV (1.1%), a wider cell (where the site was the same) by 0.01 eV (0.6%), and more held layers by 0.07 eV (3.0%), where the percentages are of those energies' mean size. Its low work function can bring the program's warning of density in the vacuum, but 7.5 Å more vacuum moved the energies of NH₃, NH₂ and Br by at most 0.001 eV (0.1% of their binding). Vibrations are taken on a rigid slab, so by the reduced mass the stretch of a bond to one of its N, other than H's, can be a quarter or more too low.", "method": "Plane-wave PAW DFT in our DFT code. rev-vdW-DF2 made the structures and vibrations, from starts that learned potentials proposed, and r²SCAN+rVV10, optB88-vdW and RPBE are single points on those structures. optB88-vdW is close kin to rev-vdW-DF2, so their agreement shows little, and RPBE has no dispersion, so it binds large fragments too weakly. A star marks what is adsorbed. Each fragment is alone in its cell on a clean face, where a film that grows is crowded and rough. Energies are electronic, with no zero-point energy unless they say so. The slab is Hf40N40, with its lowest 40 atoms held, in a cell of 1.03 nm² by 25 Å, with a dipole correction. Its k-mesh is 2×2 shifted for structures and 3×3 for energies, which are extrapolated from a Gaussian smearing of 0.2 eV. Each energy had a search for lower electronic states. rev-vdW-DF2's also tested for a magnet, and the other methods have spin only where it found one. Wavenumbers are with the slab held still, so by the reduced mass the stretch of a bond to one of its atoms is too low, by up to about half where that atom is much the lighter. Reactants and products are each at their lowest found, and apart, from runs that aren't among those timed here. Atoms count as bonded within 1.22 times the sum of their covalent radii plus 0.1 Å, and hollows of different stacking aren't told apart.", "search": "The learned potential PET-MAD began 18 scans and 40 guesses with the bonds half made, and refined the lowest, which it also tried at 24 other places. Another learned potential climbed from 32 copies of the lowest tops. DFT tried 1 of the lowest paths, and a lower one may exist. Moves between sites and conformers are taken to be faster than the step. One calculator jumped between all these structures, which is the likely cause of any warning on its trajectory's energy.", "known_errors": ["Against 15 barriers of small molecules on Ru, Rh, Ir and NiAl, derived from measurements (three are those of functionals that match molecular beams, one of them RPBE), the mean absolute error was 0.41 eV (46% of the mean size) in rev-vdW-DF2, 0.50 (55%) in r²SCAN+rVV10, 0.35 (39%) in optB88-vdW and 0.16 (18%) in RPBE. On average rev-vdW-DF2 put the 7 from the gas 0.56 eV (77%) too low, the 5 splittings on the surface 0.29 eV (31%) too low and the 3 recombinations 0.28 eV (22%) too high. In rev-vdW-DF2, 29 differences between them of over 0.2 eV (0.87 on average) were 58% off, and 86% had the right sign. So rev-vdW-DF2 missed our pass mark (0.2 eV and 25%, with differences under 50% off and 85% right in sign). RPBE met it. Trends between faces are barely tested. No measured case had a halogen, a precursor or a large ligand, or was on Mo or a silicide.", "A random 162 steps were searched again on PET-MAD alone, about three times as hard and from another seed. In rev-vdW-DF2 its top was over 0.1 eV lower (about 14% of a typical barrier) in 24, and that much higher in 11. Only 10 of the lower ones were converged saddles that lead to the products, and those were at most 0.5 eV lower.", "As a test of the program alone, VASP made r²SCAN+rVV10 single points on the same structures for 1099 steps of smaller fragments without spin. Its barriers differed from our DFT code's by a mean 0.004 eV (0.6% of their mean size), and by at most 0.03."], "outcome": "The top is a saddle that was converged on DFT's forces, with a negative curvature along its mode. DFT relaxations from its two sides gave the structures before and after it. Those could stop at 0.05 eV/Å, so either may be a shelf and no true minimum.", "top_above_the_reactants_eV": {"rev-vdW-DF2": -0.31, "r²SCAN+rVV10": -0.31, "optB88-vdW": -0.29, "RPBE": -0.13, "range": "0.18 eV, 69% of their mean size (0.02 eV without RPBE)"}, "reaction_energy_eV": {"rev-vdW-DF2": -0.27, "r²SCAN+rVV10": -0.3, "optB88-vdW": -0.29, "RPBE": -0.22, "range": "0.08 eV, 30% of their mean size (0.03 eV without RPBE)", "signs": "agree"}, "rates": {"about": "By transition-state theory, at kT/h over the highest in free energy of the top and the two sides, with no tunnelling, diffusion or count of equivalent paths. Where two fragments meet, a constant is per site, and is to be multiplied by both coverages. The adsorbate's atoms vibrate harmonically on a rigid slab, with imaginary modes and those under 50 cm⁻¹ raised to that, which understates the entropy of what is loosely bound.", "°C": [200, 300, 400], "forward": {"rev-vdW-DF2_zero_point_change_to_the_top_eV": -0.09, "rev-vdW-DF2_prefactor_over_the_top_at_300_°C_per_s": "2.6e+11", "log10_rate_constant_per_s": {"rev-vdW-DF2": [13.0, 13.1, 13.1], "r²SCAN+rVV10": [13.0, 13.1, 13.1], "optB88-vdW": [13.0, 13.1, 13.1], "RPBE": [13.0, 13.1, 13.0], "range": [0.0, 0.0, 0.1], "range_without_RPBE": [0.0, 0.0, 0.0]}}, "backward": {"rev-vdW-DF2_zero_point_change_to_the_top_eV": -0.13, "rev-vdW-DF2_prefactor_over_the_top_at_300_°C_per_s": "6.5e+11", "log10_rate_constant_per_s": {"rev-vdW-DF2": [10.9, 11.4, 11.8], "r²SCAN+rVV10": [10.6, 11.2, 11.6], "optB88-vdW": [10.7, 11.3, 11.7], "RPBE": [11.4, 11.9, 12.1], "range": [0.8, 0.7, 0.5], "range_without_RPBE": [0.3, 0.2, 0.2]}}}, "in_rev-vdW-DF2": {"apart": {"N(CH3)2*": "N to 1 Hf", "N2H4*": "N to 1 Hf (×2)", "HN(CH3)2*": "N to 1 Hf", "NH2NH*": "N to 1 Hf (×2)"}, "along_the_path": {"before": {"eV_against_the_top_on_the_structures_mesh": -0.05, "parting_N13–H14_Å": 1.08, "forming_N5–H14_Å": 1.78, "bonded": "N to 1 Hf (×3)"}, "top": {"eV_against_the_top_on_the_structures_mesh": 0.0, "parting_N13–H14_Å": 1.24, "forming_N5–H14_Å": 1.4, "bonded": "N to 1 Hf (×3)"}, "after": {"eV_against_the_top_on_the_structures_mesh": -0.26, "parting_N13–H14_Å": 1.86, "forming_N5–H14_Å": 1.06, "bonded": "N to 1 Hf (×3)"}}, "at_the_top": {"bonds_to_the_slab_Å": {"N5–Hf(s)": [2.27], "N10–Hf(s)": [2.49], "N13–Hf(s)": [2.34]}, "own_bonds_Å": {"C1–N5": 1.46, "N5–C6": 1.46, "N10–N13": 1.47, "N13–H14": 1.24}, "bader_charge_e": -0.77, "bader_charges_e": {"C1": 0.32, "N5": -1.13, "C6": 0.34, "N10": -0.74, "N13": -0.82}, "work_function_eV": {"clean": 2.87, "with_it": 2.41}, "d_band_centre_of_the_bonded_atoms_when_clean_eV": 1.44, "largest_move_of_a_slab_atom_Å": 0.15, "wavenumbers_cm-1": "829i 69 104 120 152 176 206 224 244 266 278 307 409 463 493 584 730 889 918 1026 1065 1106 1119 1123 1190 1222 1319 1371 1395 1405 1432 1433 1448 1494 1557 1661 2822 2843 2868 2883 2887 2950 3240 3310 3326", "structure_Å": "C1 0.00 0.00 3.05; H2 -1.10 -0.04 3.15; H3 0.42 -0.01 4.08; H4 0.27 0.96 2.59; N5 0.53 -1.10 2.24; C6 0.31 -2.36 2.93; H7 0.70 -2.34 3.98; H8 -0.76 -2.66 2.98; H9 0.85 -3.18 2.41; N10 3.90 -2.02 2.22; H11 4.88 -1.79 2.43; H12 3.55 -2.59 3.01; N13 3.15 -0.76 2.15; H14 1.92 -0.96 2.23; H15 3.43 -0.17 2.94; Hf(s) 0.15 -1.00 0.01; Hf(s) 4.17 -3.00 -0.06; Hf(s) 3.20 0.03 -0.05"}}, "notes": ["In rev-vdW-DF2, r²SCAN+rVV10, optB88-vdW, RPBE the top lies below the reactants or the products, so the barrier is only the rise to the higher of those."], "notes_on_the_results": {"doubts": ["The minimum just after the top lies 0.31 eV below the products apart, so the way back from there is that much higher.", "The minimum just before the top, with the reactants side by side, lies 0.36 eV below them apart, so the barrier from there is that much higher."]}, "run_times": ["a search for a fragment's poses with the learned potential PET-MAD (89 atoms): 478 s on 16 vCPUs (AMD EPYC).", "a search for a step's saddles with the learned potential PET-MAD (95 atoms): 1,018 s on 16 vCPUs (AMD EPYC).", "rev-vdW-DF2 search for a saddle and its ends in our DFT code, with the learned potential PET-MAD choosing the steps (95 atoms): 530 s on 16 vCPUs (Intel Xeon).", "rev-vdW-DF2 relaxation of a slab in our DFT code (80 atoms): 41 s on 16 vCPUs (AMD EPYC).", "rev-vdW-DF2 single point on a slab in our DFT code, with a search for lower electronic states, 3 runs (80 to 95 atoms): 50 to 846 s each on 16 vCPUs (AMD EPYC, Intel Xeon).", "r²SCAN+rVV10 single point on a slab in our DFT code, with a search for lower electronic states, 2 runs (80 to 95 atoms): 185 to 429 s each on 16 vCPUs (AMD EPYC, Intel Xeon).", "optB88-vdW single point on a slab in our DFT code, with a search for lower electronic states, 2 runs (80 to 95 atoms): 68 to 141 s each on 16 vCPUs (AMD EPYC).", "RPBE single point on a slab in our DFT code, with a search for lower electronic states, 2 runs (80 to 95 atoms): 60 to 71 s each on 16 vCPUs (AMD EPYC).", "searches for saddles and their ends with a learned potential, and not DFT (95 atoms): 8 s on one shared H100.", "rev-vdW-DF2 force constants of an adsorbate by finite differences in our DFT code, 3 runs (95 atoms): 653 to 1,875 s each on 16 vCPUs (AMD EPYC, Intel Xeon)."]}